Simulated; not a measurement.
{"formula": "Na3Tl3GeI8", "space_group": "R-3m", "property": "electric field gradients and quadrupole couplings", "method": {"name": "r²SCAN+rVV10", "program": "dft", "known_error": "In our tests on 74 crystals, 83 quadrupole couplings of various elements lay typically 10% from the measured ones, and within 25% four times in five, though small ones can be far off."}, "notes": ["The gradients are for atoms at rest. Vzz is the tensor's principal value of largest size. A coupling is the size of eQVzz/h, for the isotope's tabulated quadrupole moment Q (Stone, IAEA, INDC(NDS)-0833, 2021). A site's number counts its element's sites in the structure's order.", "Spin–orbit coupling is left out, which can move the gradients at and beside Tl and I. In our tests it moved some heavy elements' by next to nothing, and Bi's in Bi₂Se₃ by over half.", "We haven't compared a gradient at Tl with measurement, so the known error doesn't cover it.", "The remaining notes are on the crystal's structure and ground state.", "Without spin–orbit coupling, the gap in r²SCAN+rVV10 of a halide of Tl or Pb is typically about 10% too narrow.", "With spin–orbit coupling a gap in r²SCAN+rVV10 is usually too narrow, so it needn't be nearer the real one than the gap without."], "structure": {"cell": {"a": 9.133, "c": 24.122}, "sites": [["Na", "9d", 0.5, 0, 0.5], ["Tl", "9e", 0.5, 0, 0], ["Ge", "3b", 0, 0, 0.5], ["I", "6c", 0, 0, 0.2406], ["I", "18h", 0.1598, 0.8402, 0.5708]], "relaxed_in": "r²SCAN+rVV10", "starting_structure": "a calculated one from the Alexandria database"}, "values": {"sites": {"Na": {"Vzz_1e21_V_per_m2": 0.135, "asymmetry": 0.6, "isotope": "23Na", "quadrupole_coupling_size_MHz": 0.34, "highest_NQR_line_MHz": 0.18}, "Tl": {"Vzz_1e21_V_per_m2": -5.02, "asymmetry": 0.58}, "Ge": {"Vzz_1e21_V_per_m2": -0.016, "asymmetry": 0.0, "isotope": "73Ge", "quadrupole_coupling_size_MHz": 0.077, "highest_NQR_line_MHz": 0.013}, "I1": {"Vzz_1e21_V_per_m2": 4.32, "asymmetry": 0.0, "Vzz_axis": "along c", "isotope": "127I", "quadrupole_coupling_size_MHz": 71.9, "highest_NQR_line_MHz": 21.6}, "I2": {"Vzz_1e21_V_per_m2": 15.0, "asymmetry": 0.3, "Vzz_axis": "towards a neighbouring Ge", "isotope": "127I", "quadrupole_coupling_size_MHz": 249, "highest_NQR_line_MHz": 73.6}}}, "ground_state": {"method": "r²SCAN+rVV10", "program": "dft", "energy_above_hull_meV_per_atom": 37, "magnetic_order": "none"}, "notes_on_the_results": {"notes": ["By Löwdin's projections, I1's p orbital along the axis of Vzz holds 1.80 electrons, and the two across it 1.83 each on average; I2's p orbital along the axis of Vzz holds 1.71 electrons, and the two across it 1.83 each on average. These counts move charge from anions to cations, so they compare only between sites with like neighbours, and to about 0.03 electron. In our tests an imbalance of under 0.2 electron followed the gradient poorly."]}, "run_times": {"this_property": ["r²SCAN+rVV10 single point with electric field gradients (15 atoms, 4×4×4 k-mesh): 47 s on 4 vCPUs (Intel Xeon).", "r²SCAN+rVV10 single point (15 atoms, 4×4×4 k-mesh): 70 s on 4 vCPUs (Intel Xeon).", "Together these used 7.8 vCPU-minutes."]}}